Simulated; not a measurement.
{"formula": "C12H17Cl2N2O3Re", "space_group": "P1", "property": "relaxed structure and formation energy", "method": {"name": "r²SCAN+rVV10", "program": "dft", "known_error": "On molecular and organic crystals with hydrogen in our tests, none with a Hubbard U, it put 14 formation energies 0.1 eV per atom below their measured enthalpies, and made volumes 5% too small, on average. Its competing phases and elements may have used any of our builds. Put on one zero, their energies agreed within 0.13 meV per atom in nine of ten, but about one magnetic run in fifty ended in another state."}, "notes": ["The values with spin–orbit coupling rest on a further run, with no atom moved. All the others leave it out.", "The hull is built from a list of measured and predicted phases of these elements, in the same method. Most of those were relaxed by a learned potential and then loosely by DFT, which in a few left the potential's cell as it was.", "In our tests the cohesive energies of 22 transition metals missed by 0.4 eV per atom on average, and a compound carries its elements' errors in proportion.", "The formation energy leaves out zero-point energy, which matters with so much hydrogen, and in our tests those of compounds rich in N–H bonds lay 0.06 to 0.19 eV per atom below their measured enthalpies.", "The cohesive energy is relative to free atoms, and not to free molecules.", "An organic compound can lie far above the hull and still keep, since its bonds change only over high barriers.", "The groups are judged by their atoms' distances, and leave out bonds to metals.", "A label such as N1 counts that element's sites, in the structure's order.", "The formation energy is relative to N₂ molecules, H₂ molecules, hcp Re, graphite, O₂ molecules and Cl₂ molecules.", "Our list of phases has no other structure of this formula, so none was compared."], "caution": "Some of these results are doubtful; see the notes after them.", "values": {"formation_energy_eV_per_atom": -0.336, "energy_above_hull_meV_per_atom": 182, "cohesive_energy_eV_per_atom": 4.69, "band_gap_eV": 1.4, "gap_is_direct": true, "least_direct_gap_eV": 1.4, "density_g_per_cm3": 2.15, "volume_Å3_per_atom": 10.31, "magnetic_order": "none", "formation_energy_with_spin_orbit_eV_per_atom": -0.335, "band_gap_with_spin_orbit_eV": 1.41, "least_direct_gap_with_spin_orbit_eV": 1.41, "covalent_groups_of_non_metals_per_formula_unit": {"C12H17N2O2": 1}, "dimensions_of_bonding": 0, "is_polar": true, "nearest_neighbours_Å": {"N–H": 1.02, "H–C": 1.08, "C–O": 1.21, "N–C": 1.35, "Re–O": 1.68, "H–Cl": 2.18, "Re–Cl": 2.34}, "neighbours": {"N1 and N4": "1 H at 1.02 to 1.03 Å, 2 C at 1.49 Å (C–N–C 114 to 118°) and 1 Re at 2.16 to 2.17 Å", "N2 and N3": "2 C at 1.35 Å (120° apart) and 1 Re at 2.10 to 2.11 Å", "H1, H2, H3, H4, H5, H6, H7, H9, H10, H11, H12, H13, H14, H15, H16, H17, H18, H19, H20, H21, H22, H23, H24, H25, H26, H27, H28, H29, H30, H31, H33 and H34": "1 C at 1.08 to 1.10 Å", "H8": "1 N at 1.02 Å, facing 1 Cl at 2.31 Å (N–H···Cl 164°)", "H32": "1 N at 1.03 Å, facing 1 Cl at 2.18 Å (N–H···Cl 175°)", "Re1 and Re2": "2 O (1 at 1.68 and 1 at 2.02 to 2.04 Å), 2 N at 2.10 to 2.17 Å and 2 Cl at 2.34 to 2.38 Å [ReO₂N₂Cl₂ octahedron, uneven bonds, angles 76 to 105°]", "C1, C4, C7, C12, C19 and C23": "1 H at 1.08 Å and 2 C at 1.38 to 1.39 Å (C–C–C 119°)", "C2 and C3": "1 H at 1.09 to 1.10 Å, 1 N at 1.49 Å and 2 C at 1.52 to 1.53 Å", "C5 and C21": "2 H at 1.09 to 1.10 Å (106 to 107° apart) and 2 C at 1.52 to 1.53 Å (C–C–C 114 to 115°)", "C6 and C24": "1 H at 1.08 Å, 1 N at 1.35 Å and 1 C at 1.38 Å (N–C–C 121 to 122°)", "C8 and C22": "1 N at 1.35 Å and 2 C at 1.39 to 1.50 Å", "C9 and C20": "2 O at 1.21 to 1.31 Å (124° apart) and 1 C at 1.52 to 1.53 Å", "C10, C14, C15 and C17": "3 H at 1.09 to 1.10 Å and 1 C at 1.52 to 1.53 Å", "C11 and C18": "2 H at 1.09 Å (107 to 108° apart), 1 N at 1.49 Å and 1 C at 1.49 to 1.50 Å (N–C–C 110 to 112°)", "C13 and C16": "1 H at 1.10 Å and 3 C at 1.52 to 1.53 Å", "O1 and O2": "1 Re at 1.68 Å", "O3 and O6": "1 C at 1.21 Å", "O4 and O5": "1 C at 1.31 Å and 1 Re at 2.02 to 2.04 Å (C–O–Re 123 to 124°)", "Cl1 and Cl4": "1 H at 2.18 to 2.31 Å (bonded to another atom) and 1 Re at 2.37 to 2.38 Å", "Cl2 and Cl3": "1 Re at 2.34 Å"}, "lowest_mixture_of_other_formulas": [{"formula": "NH4Cl", "space_group": "P-43m", "share_of_atoms": 0.324, "formation_energy_eV_per_atom": -0.706, "structure_is_from": "the Materials Project"}, {"formula": "C", "share_of_atoms": 0.29}, {"formula": "H2O", "space_group": "R-3", "share_of_atoms": 0.243, "formation_energy_eV_per_atom": -1.067, "structure_is_from": "the Materials Project"}, {"formula": "CH4", "space_group": "I-43m", "share_of_atoms": 0.101, "formation_energy_eV_per_atom": -0.258, "structure_is_from": "the Materials Project"}, {"formula": "Re2C", "space_group": "P6_3/mmc", "share_of_atoms": 0.041, "formation_energy_eV_per_atom": -0.104, "structure_is_from": "the Materials Project"}], "energy_above_that_mixture_meV_per_atom": 182}, "structure": {"cell": {"a": 6.724, "b": 11.093, "c": 11.417, "alpha": 113.72, "beta": 96.63, "gamma": 96.19}, "sites": [["N", "1a", -0.0173, -0.0029, 0.0022], ["N", "1a", 0.0394, 0.3366, 0.6506], ["N", "1a", 0.1209, 0.1945, 0.2467], ["N", "1a", 0.1804, 0.5248, 0.894], ["H", "1a", 0.0767, 0.532, 0.1815], ["H", "1a", 0.0732, 0.6591, 0.1262], ["H", "1a", 0.1233, 0.9299, 0.8431], ["H", "1a", 0.2277, 0.497, 0.496], ["H", "1a", 0.2033, 0.3906, 0.9805], ["H", "1a", 0.3189, 0.7026, 0.3846], ["H", "1a", 0.3067, 0.8207, 0.3168], ["H", "1a", 0.2433, 0.6237, 0.9456], ["H", "1a", 0.2798, 0.0237, 0.4952], ["H", "1a", 0.3704, 0.2884, 0.3924], ["H", "1a", 0.4489, 0.674, 0.1288], ["H", "1a", 0.4434, 0.4292, 0.8791], ["H", "1a", 0.4228, 0.4774, 0.255], ["H", "1a", 0.4157, 0.5255, 0.7888], ["H", "1a", 0.5445, 0.7871, 0.3675], ["H", "1a", 0.4731, 0.2239, 0.6892], ["H", "1a", 0.4924, 0.4413, 0.1011], ["H", "1a", 0.4381, 0.8825, 0.6105], ["H", "1a", 0.5012, 0.0437, 0.7408], ["H", "1a", 0.6482, 0.5653, 0.2413], ["H", "1a", 0.6092, 0.008, 0.5984], ["H", "1a", 0.6989, 0.7247, 0.5671], ["H", "1a", 0.6978, 0.3132, 0.1957], ["H", "1a", 0.6831, 0.8826, 0.7898], ["H", "1a", 0.7325, 0.0177, 0.0964], ["H", "1a", 0.7427, 0.1123, 0.0047], ["H", "1a", 0.7799, 0.2381, 0.5143], ["H", "1a", 0.867, 0.8477, 0.5481], ["H", "1a", 0.8425, 0.1321, 0.8546], ["H", "1a", 0.8788, 0.5072, 0.3992], ["H", "1a", 0.9461, 0.7794, 0.6582], ["H", "1a", 0.9126, 0.8991, 0.9635], ["H", "1a", 0.9214, 0.0291, 0.4095], ["H", "1a", 0.9917, 0.0681, 0.7357], ["Re", "1a", 0.2304, 0.0155, 0.15], ["Re", "1a", 0.9332, 0.516, 0.7489], ["C", "1a", 0.0121, 0.1137, 0.4919], ["C", "1a", 0.0625, 0.0211, 0.8955], ["C", "1a", 0.1159, 0.4695, 0.9854], ["C", "1a", 0.1415, 0.4145, 0.4097], ["C", "1a", 0.151, 0.5766, 0.1245], ["C", "1a", 0.2228, 0.2999, 0.3535], ["C", "1a", 0.2111, 0.1115, 0.5398], ["C", "1a", 0.2294, 0.3335, 0.702], ["C", "1a", 0.2509, 0.1293, 0.9563], ["C", "1a", 0.3871, 0.742, 0.3218], ["C", "1a", 0.3334, 0.4555, 0.8191], ["C", "1a", 0.3202, 0.2222, 0.6462], ["C", "1a", 0.3751, 0.6303, 0.1869], ["C", "1a", 0.49, 0.5219, 0.1955], ["C", "1a", 0.5611, 0.9669, 0.6654], ["C", "1a", 0.7391, 0.923, 0.7241], ["C", "1a", 0.8177, 0.8123, 0.6187], ["C", "1a", 0.8354, 0.0811, 0.0688], ["C", "1a", 0.8458, 0.3121, 0.2434], ["C", "1a", 0.8954, 0.4005, 0.9396], ["C", "1a", 0.9076, 0.0437, 0.8021], ["C", "1a", 0.9375, 0.2007, 0.189], ["C", "1a", 0.9482, 0.4196, 0.3551], ["C", "1a", 0.9313, 0.2284, 0.549], ["O", "1a", 0.0671, 0.9248, 0.1959], ["O", "1a", 0.1043, 0.6076, 0.7086], ["O", "1a", 0.3102, 0.2017, 0.9066], ["O", "1a", 0.3461, 0.1299, 0.0635], ["O", "1a", 0.8071, 0.4048, 0.833], ["O", "1a", 0.8123, 0.3444, 0.9973], ["Cl", "1a", 0.3806, 0.8444, 0.0051], ["Cl", "1a", 0.531, 0.0748, 0.301], ["Cl", "1a", 0.6383, 0.4623, 0.5944], ["Cl", "1a", 0.7838, 0.6886, 0.8932]], "relaxed_in": "r²SCAN+rVV10", "before_relaxation": {"source": "a measured one from the Crystallography Open Database", "space_group": "P1", "cell": {"a": 6.749, "b": 11.358, "c": 11.931, "alpha": 115.53, "beta": 98.35, "gamma": 94.26}, "sites": [["N", "1a", 0, 0, 0], ["N", "1a", 0.0467, 0.3424, 0.6581], ["N", "1a", 0.1189, 0.1956, 0.2412], ["N", "1a", 0.194, 0.5259, 0.8953], ["H", "1a", 0.0631, 0.5456, 0.1649], ["H", "1a", 0.0662, 0.6515, 0.1143], ["H", "1a", 0.1302, 0.942, 0.852], ["H", "1a", 0.1854, 0.4878, 0.4785], ["H", "1a", 0.2046, 0.4067, 0.9867], ["H", "1a", 0.2183, 0.6891, 0.3537], ["H", "1a", 0.2305, 0.8031, 0.313], ["H", "1a", 0.2573, 0.616, 0.9455], ["H", "1a", 0.282, 0.0412, 0.5093], ["H", "1a", 0.3405, 0.3015, 0.3953], ["H", "1a", 0.4052, 0.6905, 0.1575], ["H", "1a", 0.4103, 0.4289, 0.8859], ["H", "1a", 0.4106, 0.4983, 0.2511], ["H", "1a", 0.4127, 0.5132, 0.8115], ["H", "1a", 0.4272, 0.7759, 0.3798], ["H", "1a", 0.4586, 0.2205, 0.6923], ["H", "1a", 0.476, 0.4745, 0.1231], ["H", "1a", 0.4787, 0.9002, 0.6288], ["H", "1a", 0.5556, 0.0364, 0.7482], ["H", "1a", 0.6032, 0.5848, 0.2516], ["H", "1a", 0.6358, 0.0053, 0.623], ["H", "1a", 0.6913, 0.721, 0.5749], ["H", "1a", 0.7113, 0.3131, 0.1869], ["H", "1a", 0.7152, 0.8788, 0.7759], ["H", "1a", 0.7399, 0.0257, 0.087], ["H", "1a", 0.7469, 0.1043, 0.0061], ["H", "1a", 0.8112, 0.2386, 0.5124], ["H", "1a", 0.8116, 0.8167, 0.5363], ["H", "1a", 0.8558, 0.1077, 0.8408], ["H", "1a", 0.8708, 0.4936, 0.3743], ["H", "1a", 0.9254, 0.7649, 0.6263], ["H", "1a", 0.9405, 0.9085, 0.9596], ["H", "1a", 0.9583, 0.0503, 0.4194], ["H", "1a", 0.9968, 0.0508, 0.7432], ["Re", "1a", 0.2362, 0.0192, 0.1472], ["Re", "1a", 0.9359, 0.5168, 0.7534], ["C", "1a", 0.0291, 0.1221, 0.4928], ["C", "1a", 0.074, 0.0221, 0.8987], ["C", "1a", 0.119, 0.4711, 0.9826], ["C", "1a", 0.1215, 0.4154, 0.4034], ["C", "1a", 0.1357, 0.5818, 0.1196], ["C", "1a", 0.2144, 0.3038, 0.3535], ["C", "1a", 0.223, 0.1167, 0.5466], ["C", "1a", 0.2407, 0.3369, 0.712], ["C", "1a", 0.254, 0.1257, 0.9675], ["C", "1a", 0.3, 0.7356, 0.3215], ["C", "1a", 0.325, 0.4555, 0.8307], ["C", "1a", 0.3288, 0.2241, 0.6562], ["C", "1a", 0.337, 0.6409, 0.1946], ["C", "1a", 0.469, 0.5401, 0.2062], ["C", "1a", 0.593, 0.9686, 0.6755], ["C", "1a", 0.761, 0.9118, 0.719], ["C", "1a", 0.801, 0.7924, 0.6032], ["C", "1a", 0.828, 0.08, 0.0645], ["C", "1a", 0.8375, 0.3108, 0.2287], ["C", "1a", 0.894, 0.3992, 0.9313], ["C", "1a", 0.923, 0.0325, 0.7995], ["C", "1a", 0.9304, 0.1991, 0.1788], ["C", "1a", 0.933, 0.4189, 0.3409], ["C", "1a", 0.9409, 0.235, 0.5485], ["O", "1a", 0.086, 0.9313, 0.1899], ["O", "1a", 0.103, 0.6038, 0.7144], ["O", "1a", 0.32, 0.1987, 0.9161], ["O", "1a", 0.355, 0.1312, 0.0703], ["O", "1a", 0.813, 0.4062, 0.8271], ["O", "1a", 0.821, 0.3453, 0.9774], ["Cl", "1a", 0.385, 0.8455, 0.0091], ["Cl", "1a", 0.534, 0.0811, 0.2976], ["Cl", "1a", 0.6363, 0.4617, 0.6], ["Cl", "1a", 0.7907, 0.6912, 0.8955]]}}, "measured": ["Measured at an unlisted temperature: a = 6.749 Å, b = 11.358 Å, c = 11.931 Å, α = 115.53°, β = 98.35° and γ = 94.26° (Inorganic Chemistry, 2008; COD 4305832). The relaxed volume is 5.4% smaller. In the measured cell, the relaxed fractional coordinates put the farthest atom 0.81 Å from its measured place. One C atom's 2 nearest O in the measured crystal lie at a mean of 1.22 Å, and in the relaxed one the same atoms lie at a mean of 1.26 Å. One C atom's nearest C in the measured crystal lies at 1.48 Å, and in the relaxed one those two lie 1.53 Å apart. Either the calculation or the measurement may be at fault, since published coordinates are often much less sure than the cell."], "notes_on_the_results": {"notes": ["DFT reaches this structure both by itself and after a learned potential has taken the relaxation's first steps. No distortion of lower symmetry was looked for, except any that an order of spins or orbitals brings, so the crystal may be unstable against one.", "The crystal's relaxation moved far from the starting structure.", "Its volume ends 5% smaller than in the measured structure from which it began. The calculation leaves out thermal and zero-point expansion.", "The strongest bonds, judged by their lengths, form separate ReC₁₂O₃N₂H₁₇Cl₂ groups, and the shortest contact between those is H–O at 2.16 Å. Between atoms other than H it is C–O at 2.96 Å.", "No moments survive from a start with parallel spins.", "The band gap is direct, at the zone-boundary point k = (0.5, 0.5, −0.5). Here k is in the reciprocal axes of the conventional cell.", "In our tests on crystals of molecules, so narrow a gap in r²SCAN+rVV10 was typically 25 to 40% narrower than HSE06's."]}, "run_times": {"relaxation_and_ground_state": ["The learned potential PET-MAD, first guess at the structure, which DFT may not use (74 atoms): 57 s on 4 vCPUs (Intel Xeon).", "r²SCAN+rVV10 single point, 3 runs (74 atoms, 12 k-points): from 10 s to 43 s (spin-polarised) on 16 vCPUs, summing to 72 s.", "r²SCAN+rVV10 relaxation, 3 runs (74 atoms): from 40 s (12 k-points, 13 steps) to 78 s (12 k-points, 12 steps) on 16 vCPUs, summing to 2.7 min.", "r²SCAN+rVV10 single point with band energies, 3 runs (74 atoms, 12 k-points): from 25 s (bands at 24 k-points) to 72 s (bands at 30 k-points) on 16 vCPUs, summing to 2.4 min.", "r²SCAN+rVV10+SOC single point with band energies (74 atoms, 12 k-points, bands at 12 k-points): 55 s on 16 vCPUs (Intel Xeon).", "Together these used 2.0 vCPU-hours."]}}